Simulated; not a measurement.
{"series": "On ScF₃(100) at its fivefold site, one Sc atom takes one acac after another", "what_changes": "their number", "about": "These values are gathered from the members' own records, and the series may have further members that aren't given here. A pair of members is compared in the methods that have both. The methods disagree on it if two put it in opposite orders, each by more than any stated margin, and it's otherwise too close to tell if one is within that margin. Signs are counted likewise. A percentage is null where the mean size is within the margin. Agreement between methods doesn't show that they're right.", "quantities": [{"quantity": "the energy to take up the last ligand from its acid, in eV", "methods_and_checks": ["A model of a step in thermal atomic layer etching. Materials and reagents are varied systematically, so this pair needn't be a known or workable etch. Each value is the energy of its equation's right side less the left, so a large positive one is a very unfavourable step. What isn't in square brackets is a gas. Each gas is the one written molecule, though some would condense or form dimers, as those of Al and Ga do strongly. Plane-wave PAW DFT, with no zero-point terms. Learned potentials proposed the structures, r²SCAN+rVV10 converged them, and any other method is a single point on those. RPBE has no dispersion term, so can put a state that dispersion binds, as it does a large adsorbed molecule, far too high. This sort missed our check against the temperatures at which chlorosilanes and TiCl₄ begin to etch fluoride powders, which tests only an order. Over 17 cases, the energy of an atom's whole removal from one flat face in r²SCAN+rVV10 put 28 of 38 like pairs (74%) in the measured order, where the mark was 75% and chance gives 50%. Those cases rest on seven slabs, and no other ligand or sort of surface was tested. With two or more ligands on the atom, one search alone can miss a far lower form. "], "members": [{"member": "1", "note": "[surface] + Hacac → [Sc with 1 acac] + HF. acac is acetylacetonate. Its own record lists a doubt.", "r²SCAN+rVV10": -0.88, "HSE06-D3(BJ)": -0.93, "rev-vdW-DF2": -0.73, "RPBE": -0.15, "ωB97M-V": -0.99}, {"member": "2", "note": "[Sc with 1 acac] + Hacac → [Sc with 2 acac] + HF. acac is acetylacetonate. By a learned potential, the surface with 2 acac on its Sc atom and 2 F fewer is metastable by about 0.9 eV. Its own record lists a doubt.", "r²SCAN+rVV10": 0.07, "HSE06-D3(BJ)": 0.36, "rev-vdW-DF2": 0.41, "RPBE": 1.9, "ωB97M-V": 0.0}, {"member": "3", "note": "[Sc with 2 acac] + Hacac → [Sc with 3 acac] + HF. With 3 acac, the Sc atom has moved 3.4 Å from its site, and is already partly removed. acac is acetylacetonate. By a learned potential, the surface with 3 acac on its Sc atom and 3 F fewer is metastable by about 2.7 eV. Its own record lists a doubt.", "r²SCAN+rVV10": 1.13, "HSE06-D3(BJ)": 1.21, "rev-vdW-DF2": 1.13, "RPBE": 1.92, "ωB97M-V": 1.06}], "agreement": {"margin": 0.03, "all methods but RPBE": {"on_each_member's_sign": {"agree": 2, "disagree": 0, "too_close_to_tell": 1}, "on_each_pair's_order": {"agree": 3, "disagree": 0}}, "all methods": {"on_each_member's_sign": {"agree": 2, "disagree": 0, "too_close_to_tell": 1}, "on_each_pair's_order": {"agree": 2, "disagree": 0, "too_close_to_tell": 1}}, "HSE06-D3(BJ) against r²SCAN+rVV10": {"on_each_member's_sign": {"agree": 3, "disagree": 0}, "on_each_pair's_order": {"agree": 3, "disagree": 0}, "mean_difference": 0.107, "mean_absolute_difference_as_percent_of_the_mean_size": 20.2, "mean_absolute_difference_in_changes_between_members_as_percent_of_their_mean_size": 16.9}, "rev-vdW-DF2 against r²SCAN+rVV10": {"on_each_member's_sign": {"agree": 3, "disagree": 0}, "on_each_pair's_order": {"agree": 3, "disagree": 0}, "mean_difference": 0.163, "mean_absolute_difference_as_percent_of_the_mean_size": 23.6, "mean_absolute_difference_in_changes_between_members_as_percent_of_their_mean_size": 16.9}, "ωB97M-V against r²SCAN+rVV10": {"on_each_member's_sign": {"agree": 2, "disagree": 0, "too_close_to_tell": 1}, "on_each_pair's_order": {"agree": 3, "disagree": 0}, "mean_difference": -0.0833, "mean_absolute_difference_as_percent_of_the_mean_size": 12.0, "mean_absolute_difference_in_changes_between_members_as_percent_of_their_mean_size": 2.0}, "RPBE against r²SCAN+rVV10": {"on_each_member's_sign": {"agree": 3, "disagree": 0}, "on_each_pair's_order": {"agree": 2, "disagree": 0, "too_close_to_tell": 1}, "mean_difference": 1.12, "mean_absolute_difference_as_percent_of_the_mean_size": 161.1, "mean_absolute_difference_in_changes_between_members_as_percent_of_their_mean_size": 54.7}}}, {"quantity": "the energy for the atom to leave with its ligands, in eV", "methods_and_checks": ["A model of a step in thermal atomic layer etching. Materials and reagents are varied systematically, so this pair needn't be a known or workable etch. Each value is the energy of its equation's right side less the left, so a large positive one is a very unfavourable step. What isn't in square brackets is a gas. Each gas is the one written molecule, though some would condense or form dimers, as those of Al and Ga do strongly. Plane-wave PAW DFT, with no zero-point terms. Learned potentials proposed the structures, r²SCAN+rVV10 converged them, and any other method is a single point on those. RPBE has no dispersion term, so can put a state that dispersion binds, as it does a large adsorbed molecule, far too high. This sort missed our check against the temperatures at which chlorosilanes and TiCl₄ begin to etch fluoride powders, which tests only an order. Over 17 cases, the energy of an atom's whole removal from one flat face in r²SCAN+rVV10 put 28 of 38 like pairs (74%) in the measured order, where the mark was 75% and chance gives 50%. Those cases rest on seven slabs, and no other ligand or sort of surface was tested. With two or more ligands on the atom, one search alone can miss a far lower form. "], "members": [{"member": "1", "note": "[Sc with 1 acac] → [vacancy] + ScF₂(acac). In r²SCAN+rVV10 the vacancy can heal by 0.5 eV. Its own record lists a doubt.", "r²SCAN+rVV10": 5.01, "HSE06-D3(BJ)": 5.52, "rev-vdW-DF2": 4.69, "RPBE": 4.06, "ωB97M-V": 5.12}, {"member": "2", "note": "[Sc with 2 acac] → [vacancy] + ScF(acac)₂. By a learned potential, the surface with 2 acac on its Sc atom and 2 F fewer is metastable by about 0.9 eV. In r²SCAN+rVV10 the vacancy can heal by 0.5 eV. Its own record lists a doubt.", "r²SCAN+rVV10": 4.65, "HSE06-D3(BJ)": 4.86, "rev-vdW-DF2": 4.1, "RPBE": 2.16, "ωB97M-V": 4.76}, {"member": "3", "note": "[Sc with 3 acac] → [vacancy] + Sc(acac)₃. With 3 acac, the Sc atom has moved 3.4 Å from its site, and is already partly removed. By a learned potential, the surface with 3 acac on its Sc atom and 3 F fewer is metastable by about 2.7 eV. In r²SCAN+rVV10 the vacancy can heal by 0.5 eV. Its own record lists a doubt.", "r²SCAN+rVV10": 3.44, "HSE06-D3(BJ)": 3.55, "rev-vdW-DF2": 2.99, "RPBE": 0.51, "ωB97M-V": 3.51}], "agreement": {"margin": 0.03, "all methods but RPBE": {"on_each_member's_sign": {"agree": 3, "disagree": 0}, "on_each_pair's_order": {"agree": 3, "disagree": 0}}, "all methods": {"on_each_member's_sign": {"agree": 3, "disagree": 0}, "on_each_pair's_order": {"agree": 3, "disagree": 0}}, "HSE06-D3(BJ) against r²SCAN+rVV10": {"on_each_member's_sign": {"agree": 3, "disagree": 0}, "on_each_pair's_order": {"agree": 3, "disagree": 0}, "mean_difference": 0.277, "mean_absolute_difference_as_percent_of_the_mean_size": 6.3, "mean_absolute_difference_in_changes_between_members_as_percent_of_their_mean_size": 25.5}, "rev-vdW-DF2 against r²SCAN+rVV10": {"on_each_member's_sign": {"agree": 3, "disagree": 0}, "on_each_pair's_order": {"agree": 3, "disagree": 0}, "mean_difference": -0.44, "mean_absolute_difference_as_percent_of_the_mean_size": 10.1, "mean_absolute_difference_in_changes_between_members_as_percent_of_their_mean_size": 14.6}, "ωB97M-V against r²SCAN+rVV10": {"on_each_member's_sign": {"agree": 3, "disagree": 0}, "on_each_pair's_order": {"agree": 3, "disagree": 0}, "mean_difference": 0.0967, "mean_absolute_difference_as_percent_of_the_mean_size": 2.2, "mean_absolute_difference_in_changes_between_members_as_percent_of_their_mean_size": 2.5}, "RPBE against r²SCAN+rVV10": {"on_each_member's_sign": {"agree": 3, "disagree": 0}, "on_each_pair's_order": {"agree": 3, "disagree": 0}, "mean_difference": -2.12, "mean_absolute_difference_as_percent_of_the_mean_size": 48.6, "mean_absolute_difference_in_changes_between_members_as_percent_of_their_mean_size": 126.1}}}, {"quantity": "the energy of the whole removal from this site, in eV", "methods_and_checks": ["A model of a step in thermal atomic layer etching. Materials and reagents are varied systematically, so this pair needn't be a known or workable etch. Each value is the energy of its equation's right side less the left, so a large positive one is a very unfavourable step. What isn't in square brackets is a gas. Each gas is the one written molecule, though some would condense or form dimers, as those of Al and Ga do strongly. Plane-wave PAW DFT, with no zero-point terms. Learned potentials proposed the structures, r²SCAN+rVV10 converged them, and any other method is a single point on those. RPBE has no dispersion term, so can put a state that dispersion binds, as it does a large adsorbed molecule, far too high. This sort missed our check against the temperatures at which chlorosilanes and TiCl₄ begin to etch fluoride powders, which tests only an order. Over 17 cases, the energy of an atom's whole removal from one flat face in r²SCAN+rVV10 put 28 of 38 like pairs (74%) in the measured order, where the mark was 75% and chance gives 50%. Those cases rest on seven slabs, and no other ligand or sort of surface was tested. With two or more ligands on the atom, one search alone can miss a far lower form. "], "members": [{"member": "1", "note": "[surface] + Hacac → [vacancy] + ScF₂(acac) + HF. In r²SCAN+rVV10 the vacancy can heal by 0.5 eV. Its own record lists a doubt.", "r²SCAN+rVV10": 4.13, "HSE06-D3(BJ)": 4.59, "rev-vdW-DF2": 3.97, "RPBE": 3.91, "ωB97M-V": 4.13}, {"member": "2", "note": "[surface] + 2 Hacac → [vacancy] + ScF(acac)₂ + 2 HF. In r²SCAN+rVV10 the vacancy can heal by 0.5 eV. Its own record lists a doubt.", "r²SCAN+rVV10": 3.84, "HSE06-D3(BJ)": 4.29, "rev-vdW-DF2": 3.79, "RPBE": 3.91, "ωB97M-V": 3.76}, {"member": "3", "note": "[surface] + 3 Hacac → [vacancy] + Sc(acac)₃ + 3 HF. In r²SCAN+rVV10 the vacancy can heal by 0.5 eV. Its own record lists a doubt.", "r²SCAN+rVV10": 3.76, "HSE06-D3(BJ)": 4.2, "rev-vdW-DF2": 3.8, "RPBE": 4.18, "ωB97M-V": 3.58}], "agreement": {"margin": 0.03, "all methods but RPBE": {"on_each_member's_sign": {"agree": 3, "disagree": 0}, "on_each_pair's_order": {"agree": 2, "disagree": 0, "too_close_to_tell": 1}}, "all methods": {"on_each_member's_sign": {"agree": 3, "disagree": 0}, "on_each_pair's_order": {"agree": 0, "disagree": 2, "too_close_to_tell": 1}}, "HSE06-D3(BJ) against r²SCAN+rVV10": {"on_each_member's_sign": {"agree": 3, "disagree": 0}, "on_each_pair's_order": {"agree": 3, "disagree": 0}, "mean_difference": 0.45, "mean_absolute_difference_as_percent_of_the_mean_size": 11.5, "mean_absolute_difference_in_changes_between_members_as_percent_of_their_mean_size": 5.4}, "rev-vdW-DF2 against r²SCAN+rVV10": {"on_each_member's_sign": {"agree": 3, "disagree": 0}, "on_each_pair's_order": {"agree": 2, "disagree": 0, "too_close_to_tell": 1}, "mean_difference": -0.0567, "mean_absolute_difference_as_percent_of_the_mean_size": 2.1, "mean_absolute_difference_in_changes_between_members_as_percent_of_their_mean_size": 54.1}, "ωB97M-V against r²SCAN+rVV10": {"on_each_member's_sign": {"agree": 3, "disagree": 0}, "on_each_pair's_order": {"agree": 3, "disagree": 0}, "mean_difference": -0.0867, "mean_absolute_difference_as_percent_of_the_mean_size": 2.2, "mean_absolute_difference_in_changes_between_members_as_percent_of_their_mean_size": 48.6}, "RPBE against r²SCAN+rVV10": {"on_each_member's_sign": {"agree": 3, "disagree": 0}, "on_each_pair's_order": {"agree": 0, "disagree": 2, "too_close_to_tell": 1}, "mean_difference": 0.09, "mean_absolute_difference_as_percent_of_the_mean_size": 6.1, "mean_absolute_difference_in_changes_between_members_as_percent_of_their_mean_size": 173.0}}}, {"quantity": "the energy of the whole removal from the bulk crystal, in eV", "methods_and_checks": ["A model of a step in thermal atomic layer etching. Materials and reagents are varied systematically, so this pair needn't be a known or workable etch. Each value is the energy of its equation's right side less the left, so a large positive one is a very unfavourable step. What isn't in square brackets is a gas. Each gas is the one written molecule, though some would condense or form dimers, as those of Al and Ga do strongly. Plane-wave PAW DFT, with no zero-point terms. Learned potentials proposed the structures, r²SCAN+rVV10 converged them, and any other method is a single point on those. RPBE has no dispersion term, so can put a state that dispersion binds, as it does a large adsorbed molecule, far too high. This sort missed our check against the temperatures at which chlorosilanes and TiCl₄ begin to etch fluoride powders, which tests only an order. Over 17 cases, the energy of an atom's whole removal from one flat face in r²SCAN+rVV10 put 28 of 38 like pairs (74%) in the measured order, where the mark was 75% and chance gives 50%. Those cases rest on seven slabs, and no other ligand or sort of surface was tested. With two or more ligands on the atom, one search alone can miss a far lower form. "], "members": [{"member": "1", "note": "[Sc's share of the crystal] + Hacac → ScF₂(acac) + HF. Its own record lists a doubt.", "r²SCAN+rVV10": 2.86, "HSE06-D3(BJ)": 2.76, "rev-vdW-DF2": 2.45, "RPBE": 1.81, "ωB97M-V": 2.82}, {"member": "2", "note": "[Sc's share of the crystal] + 2 Hacac → ScF(acac)₂ + 2 HF. Its own record lists a doubt.", "r²SCAN+rVV10": 2.56, "HSE06-D3(BJ)": 2.46, "rev-vdW-DF2": 2.28, "RPBE": 1.82, "ωB97M-V": 2.46}, {"member": "3", "note": "[Sc's share of the crystal] + 3 Hacac → Sc(acac)₃ + 3 HF. Its own record lists a doubt.", "r²SCAN+rVV10": 2.48, "HSE06-D3(BJ)": 2.37, "rev-vdW-DF2": 2.29, "RPBE": 2.09, "ωB97M-V": 2.28}], "agreement": {"margin": 0.03, "all methods but RPBE": {"on_each_member's_sign": {"agree": 3, "disagree": 0}, "on_each_pair's_order": {"agree": 2, "disagree": 0, "too_close_to_tell": 1}}, "all methods": {"on_each_member's_sign": {"agree": 3, "disagree": 0}, "on_each_pair's_order": {"agree": 0, "disagree": 2, "too_close_to_tell": 1}}, "HSE06-D3(BJ) against r²SCAN+rVV10": {"on_each_member's_sign": {"agree": 3, "disagree": 0}, "on_each_pair's_order": {"agree": 3, "disagree": 0}, "mean_difference": -0.103, "mean_absolute_difference_as_percent_of_the_mean_size": 3.9, "mean_absolute_difference_in_changes_between_members_as_percent_of_their_mean_size": 2.6}, "rev-vdW-DF2 against r²SCAN+rVV10": {"on_each_member's_sign": {"agree": 3, "disagree": 0}, "on_each_pair's_order": {"agree": 2, "disagree": 0, "too_close_to_tell": 1}, "mean_difference": -0.293, "mean_absolute_difference_as_percent_of_the_mean_size": 11.1, "mean_absolute_difference_in_changes_between_members_as_percent_of_their_mean_size": 57.9}, "ωB97M-V against r²SCAN+rVV10": {"on_each_member's_sign": {"agree": 3, "disagree": 0}, "on_each_pair's_order": {"agree": 3, "disagree": 0}, "mean_difference": -0.113, "mean_absolute_difference_as_percent_of_the_mean_size": 4.3, "mean_absolute_difference_in_changes_between_members_as_percent_of_their_mean_size": 42.1}, "RPBE against r²SCAN+rVV10": {"on_each_member's_sign": {"agree": 3, "disagree": 0}, "on_each_pair's_order": {"agree": 0, "disagree": 2, "too_close_to_tell": 1}, "mean_difference": -0.727, "mean_absolute_difference_as_percent_of_the_mean_size": 27.6, "mean_absolute_difference_in_changes_between_members_as_percent_of_their_mean_size": 173.7}}}, {"quantity": "the energy to take up the last ligand from another reagent, in eV", "methods_and_checks": ["A model of a step in thermal atomic layer etching. Materials and reagents are varied systematically, so this pair needn't be a known or workable etch. Each value is the energy of its equation's right side less the left, so a large positive one is a very unfavourable step. What isn't in square brackets is a gas. Each gas is the one written molecule, though some would condense or form dimers, as those of Al and Ga do strongly. Plane-wave PAW DFT, with no zero-point terms. Learned potentials proposed the structures, r²SCAN+rVV10 converged them, and any other method is a single point on those. RPBE has no dispersion term, so can put a state that dispersion binds, as it does a large adsorbed molecule, far too high. This sort missed our check against the temperatures at which chlorosilanes and TiCl₄ begin to etch fluoride powders, which tests only an order. Over 17 cases, the energy of an atom's whole removal from one flat face in r²SCAN+rVV10 put 28 of 38 like pairs (74%) in the measured order, where the mark was 75% and chance gives 50%. Those cases rest on seven slabs, and no other ligand or sort of surface was tested. With two or more ligands on the atom, one search alone can miss a far lower form. "], "members": [{"member": "1", "note": "[surface] + Sn(acac)₂ → [Sc with 1 acac] + SnF(acac). Its own record lists a doubt.", "r²SCAN+rVV10": -1.11, "HSE06-D3(BJ)": -1.16, "rev-vdW-DF2": -0.99, "RPBE": -0.72, "ωB97M-V": -1.14}, {"member": "2", "note": "[Sc with 1 acac] + Sn(acac)₂ → [Sc with 2 acac] + SnF(acac). By a learned potential, the surface with 2 acac on its Sc atom and 2 F fewer is metastable by about 0.9 eV. Its own record lists a doubt.", "r²SCAN+rVV10": -0.16, "HSE06-D3(BJ)": 0.13, "rev-vdW-DF2": 0.15, "ωB97M-V": -0.15}, {"member": "3", "note": "[Sc with 2 acac] + Sn(acac)₂ → [Sc with 3 acac] + SnF(acac). With 3 acac, the Sc atom has moved 3.4 Å from its site, and is already partly removed. By a learned potential, the surface with 3 acac on its Sc atom and 3 F fewer is metastable by about 2.7 eV. Its own record lists a doubt.", "r²SCAN+rVV10": 0.9, "HSE06-D3(BJ)": 0.99, "rev-vdW-DF2": 0.87, "ωB97M-V": 0.91}]}, {"quantity": "the energy of the whole removal from this site by that reagent, in eV", "methods_and_checks": ["A model of a step in thermal atomic layer etching. Materials and reagents are varied systematically, so this pair needn't be a known or workable etch. Each value is the energy of its equation's right side less the left, so a large positive one is a very unfavourable step. What isn't in square brackets is a gas. Each gas is the one written molecule, though some would condense or form dimers, as those of Al and Ga do strongly. Plane-wave PAW DFT, with no zero-point terms. Learned potentials proposed the structures, r²SCAN+rVV10 converged them, and any other method is a single point on those. RPBE has no dispersion term, so can put a state that dispersion binds, as it does a large adsorbed molecule, far too high. This sort missed our check against the temperatures at which chlorosilanes and TiCl₄ begin to etch fluoride powders, which tests only an order. Over 17 cases, the energy of an atom's whole removal from one flat face in r²SCAN+rVV10 put 28 of 38 like pairs (74%) in the measured order, where the mark was 75% and chance gives 50%. Those cases rest on seven slabs, and no other ligand or sort of surface was tested. With two or more ligands on the atom, one search alone can miss a far lower form. "], "members": [{"member": "1", "note": "[surface] + Sn(acac)₂ → [vacancy] + ScF₂(acac) + SnF(acac). In r²SCAN+rVV10 the vacancy can heal by 0.5 eV. Its own record lists a doubt.", "r²SCAN+rVV10": 3.91, "HSE06-D3(BJ)": 4.36, "rev-vdW-DF2": 3.7, "RPBE": 3.34, "ωB97M-V": 3.98}, {"member": "2", "note": "[surface] + 2 Sn(acac)₂ → [vacancy] + ScF(acac)₂ + 2 SnF(acac). In r²SCAN+rVV10 the vacancy can heal by 0.5 eV. Its own record lists a doubt.", "r²SCAN+rVV10": 3.39, "HSE06-D3(BJ)": 3.84, "rev-vdW-DF2": 3.26, "RPBE": 2.78, "ωB97M-V": 3.47}, {"member": "3", "note": "[surface] + 3 Sn(acac)₂ → [vacancy] + Sc(acac)₃ + 3 SnF(acac). In r²SCAN+rVV10 the vacancy can heal by 0.5 eV. Its own record lists a doubt.", "r²SCAN+rVV10": 3.07, "HSE06-D3(BJ)": 3.51, "rev-vdW-DF2": 3.02, "RPBE": 2.48, "ωB97M-V": 3.14}], "agreement": {"margin": 0.03, "all methods but RPBE": {"on_each_member's_sign": {"agree": 3, "disagree": 0}, "on_each_pair's_order": {"agree": 3, "disagree": 0}}, "all methods": {"on_each_member's_sign": {"agree": 3, "disagree": 0}, "on_each_pair's_order": {"agree": 3, "disagree": 0}}, "HSE06-D3(BJ) against r²SCAN+rVV10": {"on_each_member's_sign": {"agree": 3, "disagree": 0}, "on_each_pair's_order": {"agree": 3, "disagree": 0}, "mean_difference": 0.447, "mean_absolute_difference_as_percent_of_the_mean_size": 12.9, "mean_absolute_difference_in_changes_between_members_as_percent_of_their_mean_size": 1.2}, "rev-vdW-DF2 against r²SCAN+rVV10": {"on_each_member's_sign": {"agree": 3, "disagree": 0}, "on_each_pair's_order": {"agree": 3, "disagree": 0}, "mean_difference": -0.13, "mean_absolute_difference_as_percent_of_the_mean_size": 3.8, "mean_absolute_difference_in_changes_between_members_as_percent_of_their_mean_size": 19.0}, "ωB97M-V against r²SCAN+rVV10": {"on_each_member's_sign": {"agree": 3, "disagree": 0}, "on_each_pair's_order": {"agree": 3, "disagree": 0}, "mean_difference": 0.0733, "mean_absolute_difference_as_percent_of_the_mean_size": 2.1, "mean_absolute_difference_in_changes_between_members_as_percent_of_their_mean_size": 1.2}, "RPBE against r²SCAN+rVV10": {"on_each_member's_sign": {"agree": 3, "disagree": 0}, "on_each_pair's_order": {"agree": 3, "disagree": 0}, "mean_difference": -0.59, "mean_absolute_difference_as_percent_of_the_mean_size": 17.1, "mean_absolute_difference_in_changes_between_members_as_percent_of_their_mean_size": 4.8}}}]}